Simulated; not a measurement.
{"formula": "Nb2MoAl", "space_group": "P4/mmm", "property": "relaxed structure and formation energy", "method": {"name": "r²SCAN", "program": "dft", "known_error": "On alloys and other crystals with few anions or none in our tests, it missed measured formation enthalpies by 0.05 eV per atom and volumes by 1.5% on average. Its competing phases and elements may have used any of our builds. Put on one zero, their energies agreed within 0.13 meV per atom in nine of ten, but about one magnetic run in fifty ended in another state."}, "notes": ["A learned potential took the relaxation's first steps, and DFT finished it. No distortion of lower symmetry was looked for, except any that an order of spins or orbitals brings, so the crystal may be unstable against one.", "The hull is built from a list of measured and predicted phases of these elements, in the same method. Most of those were relaxed by a learned potential and then loosely by DFT, which in a few left the potential's cell as it was.", "In our tests the cohesive energies of 22 transition metals missed by 0.4 eV per atom on average, and a compound carries its elements' errors in proportion.", "The states at the Fermi level are averaged over about 0.1 eV.", "The formation energy is relative to bcc Nb, bcc Mo and fcc Al.", "Our list of phases has no other structure of this formula, so none was compared."], "values": {"formation_energy_eV_per_atom": -0.192, "energy_above_hull_meV_per_atom": 98, "cohesive_energy_eV_per_atom": 5.71, "band_gap_eV": 0.0, "states_at_fermi_level_per_eV_per_atom": 0.71, "unenhanced_sommerfeld_coefficient_mJ_per_K2_per_mol_of_atoms": 1.66, "density_g_per_cm3": 7.61, "volume_Å3_per_atom": 16.84, "magnetic_order": "none", "dimensions_of_bonding": 3, "is_polar": false, "nearest_neighbours_Å": {"Nb–Mo": 2.78, "Nb–Al": 2.82}, "neighbours": {"Nb": "4 Mo at 2.78 Å, 4 Al at 2.82 Å and 6 Nb (1 at 2.95, 1 at 3.11 and 4 at 3.33 Å)", "Mo": "8 Nb at 2.78 Å, 2 Al at 3.03 Å and 4 Mo at 3.33 Å", "Al": "8 Nb at 2.82 Å and 2 Mo at 3.03 Å"}, "shortest_distances_of_other_pairs_Å": {"Al–Al": 3.33}, "lowest_mixture_of_other_formulas": [{"formula": "Nb2Al", "space_group": "P4_2/mnm", "share_of_atoms": 0.579, "formation_energy_eV_per_atom": -0.349, "structure_is_from": "the Materials Project"}, {"formula": "NbMo5Al2", "space_group": "Pm", "share_of_atoms": 0.229, "formation_energy_eV_per_atom": -0.275, "structure_is_from": "our own calculations"}, {"formula": "Nb4Mo5", "space_group": "P-3m1", "share_of_atoms": 0.193, "formation_energy_eV_per_atom": -0.133, "structure_is_by_analogy": true}], "energy_above_that_mixture_meV_per_atom": 98}, "structure": {"cell": {"a": 3.333, "c": 6.064}, "sites": [["Nb", "2g", 0, 0, 0.2436], ["Mo", "1c", 0.5, 0.5, 0], ["Al", "1d", 0.5, 0.5, 0.5]], "relaxed_in": "r²SCAN", "before_relaxation": {"source": "a calculated one from the Alexandria database", "space_group": "P4/mmm", "cell": {"a": 3.328, "c": 6.149}, "sites": [["Nb", "2g", 0, 0, 0.2431], ["Mo", "1c", 0.5, 0.5, 0], ["Al", "1d", 0.5, 0.5, 0.5]]}}, "notes_on_the_results": {"notes": ["No lower state came from starting with parallel or opposed spins."]}, "run_times": {"relaxation_and_ground_state": ["The learned potential PET-MAD, first guess at the structure, which DFT may not use (4 atoms): 11 s on 4 vCPUs (AMD EPYC).", "r²SCAN single point, 11 runs: from 4 s (4 atoms, 486 k-points, light settings) to 24 s (8 atoms, 256 k-points, spin-polarised, light settings) on 4 vCPUs (Intel Xeon), summing to 2.1 min.", "r²SCAN relaxation (4 atoms, 512 k-points, 5 steps): 9 s on 4 vCPUs (Intel Xeon).", "r²SCAN relaxation (4 atoms, 3,150 k-points, 5 steps): 9 s on 16 vCPUs (Intel Xeon).", "r²SCAN single point with band energies (4 atoms, 648 k-points, bands at 288 k-points): 7 s on 4 vCPUs (Intel Xeon).", "Together these used 13 vCPU-minutes."]}}